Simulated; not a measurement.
{"formula": "Tl2ScNpSe4", "space_group": "P2/m", "property": "band gap", "method": {"name": "HSE06, without phonons or spin–orbit coupling", "program": "dft", "known_error": "We have no test on such magnets, and in our tests on four magnetic dioxides of actinides HSE06 missed the measured gap by 0.3 eV on average."}, "notes": ["Whether the gap is direct is judged in the zone of the magnetic cell, which is twice as large as the crystal's primitive cell and folds its bands.", "Spin–orbit coupling, which is left out, may narrow this gap.", "In our tests on 202 insulators with thallium, it took 0.15 eV off the gap in the median, and up to 1.0.", "The remaining notes are on the crystal's structure and ground state.", "A partly filled 5f shell has several states in r²SCAN, and a calculation can end in one that is up to 0.1 eV per atom above the lowest, with another gap and another ranking of the magnetic orders.", "The ground state's moments on neptunium are the spins alone, without the orbital moments that spin–orbit coupling brings. The real moments on neptunium, and their order, may be quite different, or they may vanish.", "r²SCAN puts the filled 5f levels of neptunium too high and the empty ones too low, so the real gap may be much wider than r²SCAN's.", "r²SCAN+rVV10 can choose the wrong magnetic order, or give one to a crystal that really has none."], "caution": "The crystal's structure or ground state is in some doubt; see the notes after the results.", "values": {"band_gap_eV": 1.18, "gap_type": "indirect", "least_direct_gap_eV": 1.33, "band_gap_with_spin_orbit_eV": null}, "structure": {"cell": {"a": 7.099, "b": 4.092, "c": 8.027, "beta": 106.97}, "sites": [["Tl", "1a", 0, 0, 0], ["Tl", "1e", 0.5, 0.5, 0], ["Sc", "1f", 0, 0.5, 0.5], ["Np", "1g", 0.5, 0, 0.5], ["Se", "2m", 0.2172, 0, 0.6994], ["Se", "2n", 0.2475, 0.5, 0.293]], "relaxed_in": "r²SCAN+rVV10", "starting_structure": "a calculated one from the Alexandria database"}, "ground_state": {"method": "r²SCAN+rVV10", "program": "dft", "energy_above_hull_meV_per_atom": 20, "band_gap_eV": 0.56, "band_gap_with_spin_orbit_eV": 0.38, "magnetic_order": "antiferromagnetic", "kind_of_order_is_decided_in_this_method": false}, "notes_on_the_results": {"notes": ["HSE06 with spin–orbit coupling isn't set up here for magnets. The change that the coupling makes in r²SCAN+rVV10 would leave a gap of 1.00 eV, but what it does to this partly filled shell there needn't hold in HSE06.", "The remaining notes are on the crystal's structure and ground state.", "The magnetic order is undecided, since the lowest states are too close to rank with confidence.", "The gap depends on the order: in r²SCAN+rVV10 and on the same k-points, another state, with a net moment of 4.0 μB per formula unit, has a gap that is 0.06 eV narrower.", "A run with spin–orbit coupling can settle in several states, so it was started both afresh and from the saved density of a run without the coupling. The start from the density gives the values with the coupling, since it ended 149 meV per Np atom below the fresh start, which had no gap, or one under 0.05 eV. These starts can't rule out a still lower state. Each run that read the density was on the DFT code, and its time includes a repeat of the run that saved it."]}, "run_times": {"this_property": ["HSE06 single point with band energies, 2 runs (16 atoms, 18 k-points, bands at 8 k-points, spin-polarised): 16 to 17 min each on 16 vCPUs (Intel Xeon).", "PBEsol+U single point, 2 runs (16 atoms, 6 k-points, spin-polarised): 28 s to 2.4 min each on 4 vCPUs (Intel Xeon).", "PBEsol+U search for the lowest filling of the orbitals (16 atoms, 6 k-points, spin-polarised, light settings): 1.8 min on 4 vCPUs (Intel Xeon).", "Together these used 9.2 vCPU-hours."]}}